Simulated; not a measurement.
{"formula": "Y2WMoSi2C", "space_group": "Cm", "property": "relaxed structure and formation energy", "method": {"name": "r²SCAN", "program": "dft", "known_error": "On alloys and other crystals with few anions or none in our tests, it missed measured formation enthalpies by 0.05 eV per atom and volumes by 1.5% on average. Its competing phases and elements may have used any of our builds. Put on one zero, their energies agreed within 0.13 meV per atom in nine of ten, but about one magnetic run in fifty ended in another state."}, "notes": ["A learned potential took the relaxation's first steps, and DFT finished it. No distortion of lower symmetry was looked for, except any that an order of spins or orbitals brings, so the crystal may be unstable against one.", "The values with spin–orbit coupling rest on a further run, with no atom moved. All the others leave it out.", "The hull is built from a list of measured and predicted phases of these elements, in the same method. Most of those were relaxed by a learned potential and then loosely by DFT, which in a few left the potential's cell as it was.", "In our tests the cohesive energies of 22 transition metals missed by 0.4 eV per atom on average, and a compound carries its elements' errors in proportion.", "The states at the Fermi level are averaged over about 0.1 eV.", "A label such as Y1 counts that element's sites, in the structure's order.", "Our list of phases has no other structure of this formula, so none was compared."], "structure": {"cell": {"a": 11.059, "b": 3.833, "c": 7.125, "beta": 125.48}, "sites": [["Y", "2a", 0, 0, 0], ["Y", "2a", 0.15, 0, 0.5925], ["W", "2a", 0.3677, 0, 0.2137], ["Mo", "2a", 0.7817, 0, 0.38], ["Si", "2a", 0.4431, 0, 0.6323], ["Si", "2a", 0.7077, 0, 0.9602], ["C", "2a", 0.5735, 0, 0.2959]], "relaxed_in": "r²SCAN", "before_relaxation": {"source": "a calculated one from the Open Quantum Materials Database", "space_group": "Cm", "cell": {"a": 11.106, "b": 3.843, "c": 7.132, "beta": 125.49}, "sites": [["Y", "2a", 0, 0, 0], ["Y", "2a", 0.1491, 0, 0.5927], ["W", "2a", 0.3674, 0, 0.213], ["Mo", "2a", 0.7812, 0, 0.3804], ["Si", "2a", 0.4424, 0, 0.6329], ["Si", "2a", 0.7069, 0, 0.9591], ["C", "2a", 0.5735, 0, 0.2961]]}}, "values": {"formation_energy_eV_per_atom": -0.637, "energy_above_hull_meV_per_atom": 0, "cohesive_energy_eV_per_atom": 6.18, "band_gap_eV": 0.0, "states_at_fermi_level_per_eV_per_atom": 0.25, "unenhanced_sommerfeld_coefficient_mJ_per_K2_per_mol_of_atoms": 0.59, "density_g_per_cm3": 7.1, "volume_Å3_per_atom": 17.57, "magnetic_order": "none", "formation_energy_with_spin_orbit_eV_per_atom": -0.632, "band_gap_with_spin_orbit_eV": 0.0, "states_at_fermi_level_with_spin_orbit_per_eV_per_atom": 0.24, "dimensions_of_bonding": 3, "is_polar": true, "nearest_neighbours_Å": {"W–C": 1.99, "Mo–C": 2.01, "Si–Si": 2.47, "Y–C": 2.6}, "neighbours": {"Y1": "2 C at 2.61 Å (95° apart), 5 Si (2 at 3.00, 1 at 3.08 and 2 at 3.13 Å), 3 W (2 at 3.27 and 1 at 3.42 Å), 2 Mo at 3.30 Å and 1 Y at 3.53 Å", "Y2": "2 C at 2.60 Å (95° apart), 5 Si (2 at 3.00, 1 at 3.09 and 2 at 3.12 Å), 3 Mo (2 at 3.26 and 1 at 3.42 Å), 3 W (2 at 3.30 and 1 at 3.61 Å) and 1 Y at 3.53 Å", "W": "1 C at 1.99 Å, 3 Si (2 at 2.52 and 1 at 2.59 Å), 2 Mo at 2.70 Å and 6 Y at 3.27 to 3.61 Å", "Mo": "1 C at 2.01 Å, 3 Si (2 at 2.52 and 1 at 2.60 Å), 2 W at 2.70 Å and 5 Y (2 at 3.26, 2 at 3.30 and 1 at 3.42 Å)", "Si1": "1 Si at 2.47 Å, 2 Mo at 2.52 Å, 1 W at 2.59 Å and 5 Y (2 at 3.00, 1 at 3.09 and 2 at 3.12 Å)", "Si2": "1 Si at 2.47 Å, 2 W at 2.52 Å, 1 Mo at 2.60 Å and 5 Y (2 at 3.00, 1 at 3.08 and 2 at 3.13 Å)", "C": "1 W at 1.99 Å, 1 Mo at 2.01 Å (W–C–Mo 180°) and 4 Y (2 at 2.60 and 2 at 2.61 Å) [CWMoY₄ octahedron, angles 85 to 95°]"}, "shortest_distances_of_other_pairs_Å": {"W–W": 3.83, "Mo–Mo": 3.83}, "lowest_mixture_of_other_formulas": [{"formula": "Y2Mo2Si2C", "space_group": "C2/m", "share_of_atoms": 0.5, "formation_energy_eV_per_atom": -0.666, "structure_is_from": "Alexandria"}, {"formula": "Y2W2Si2C", "space_group": "C2/m", "share_of_atoms": 0.5, "formation_energy_eV_per_atom": -0.608, "structure_is_from": "Alexandria"}], "energy_above_that_mixture_meV_per_atom": 0}, "notes_on_the_results": {"notes": ["The formation energy is relative to hcp Y (ferromagnetic in r²SCAN, unlike the real metal; the moments lower that metal by about 40 meV per Y atom), bcc W, bcc Mo, diamond Si and graphite.", "No lower state came from starting with parallel or opposed spins.", "Its electrons could fill whole bands, but these overlap the next by at least 0.71 eV."]}, "run_times": {"relaxation_and_ground_state": ["The learned potential PET-MAD, first guess at the structure, which DFT may not use (7 atoms): 14 s on 4 vCPUs (AMD EPYC).", "r²SCAN single point, 9 runs (7 atoms): from 11 s (300 k-points, light settings) to 25 s (288 k-points, spin-polarised, light settings) on 4 vCPUs (AMD EPYC), summing to 2.4 min.", "r²SCAN single point, 6 runs: from 11 s (7 atoms, 756 k-points) to 20 s (14 atoms, 150 k-points, spin-polarised, light settings) on 16 vCPUs (AMD EPYC), summing to 90 s.", "r²SCAN relaxation (7 atoms, 300 k-points, 7 steps): 13 s on 16 vCPUs (AMD EPYC).", "r²SCAN single point with band energies, 2 runs (7 atoms, 360 k-points): 14 s (bands at 477 k-points) and 32 s (bands at 1,709 k-points) on 16 vCPUs (AMD EPYC).", "r²SCAN single point with band energies, 2 runs (7 atoms, 360 k-points): 22 s (bands at 45 k-points) and 24 s (bands at 41 k-points) on 4 vCPUs (AMD EPYC).", "r²SCAN single point with density of states (7 atoms, 192 k-points, 1,536-point k-mesh for the density of states): 9 s on 16 vCPUs (AMD EPYC).", "r²SCAN+SOC single point with density of states (7 atoms, 192 k-points, 1,536-point k-mesh for the density of states): 32 s on 16 vCPUs (AMD EPYC).", "Together these used 64 vCPU-minutes."]}}